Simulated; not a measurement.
{"formula": "RbLa2Ti2TaO10", "space_group": "P4mm", "property": "relaxed structure and formation energy", "method": {"name": "r²SCAN", "program": "dft", "known_error": "On oxides and halides in our tests, it missed measured formation enthalpies by 0.07 eV per atom and volumes by 1% on average. Its competing phases and elements may have used any of our builds. Put on one zero, their energies agreed within 0.13 meV per atom in nine of ten, but about one magnetic run in fifty ended in another state."}, "notes": ["The values with spin–orbit coupling rest on a further run, with no atom moved. All the others leave it out.", "The hull is built from a list of measured and predicted phases of these elements, in the same method. Most of those were relaxed by a learned potential and then loosely by DFT, which in a few left the potential's cell as it was.", "In our tests the cohesive energies of 22 transition metals missed by 0.4 eV per atom on average, and a compound carries its elements' errors in proportion.", "A label such as La1 counts that element's sites, in the structure's order.", "Our list of phases has no other structure of this formula, so none was compared.", "The relaxed crystal is itself among the listed phases, one from the Materials Project.", "The gap in r²SCAN is typically 20 to 30% too narrow, by our tests."], "values": {"formation_energy_eV_per_atom": -3.374, "energy_above_hull_meV_per_atom": 24, "cohesive_energy_eV_per_atom": 6.77, "band_gap_eV": 2.63, "gap_is_direct": false, "least_direct_gap_eV": 2.72, "density_g_per_cm3": 5.84, "volume_Å3_per_atom": 14.21, "magnetic_order": "none", "formation_energy_with_spin_orbit_eV_per_atom": -3.373, "band_gap_with_spin_orbit_eV": 2.63, "least_direct_gap_with_spin_orbit_eV": 2.68, "dimensions_of_bonding": 3, "is_polar": true, "nearest_neighbours_Å": {"Ti–O": 1.68, "Ta–O": 1.77, "La–O": 2.44, "Rb–O": 3.05}, "neighbours": {"Rb": "8 O (4 at 3.05 and 4 at 3.21 Å) [distorted RbO₈ cube]", "La1": "12 O (4 at 2.44, 4 at 2.77 and 4 at 3.18 Å) [LaO₁₂ cuboctahedron]", "La2": "12 O (4 at 2.68, 4 at 2.69 and 4 at 2.72 Å) [LaO₁₂ cuboctahedron]", "Ti1": "6 O (1 at 1.68, 4 at 2.01 and 1 at 2.60 Å)", "Ti2": "6 O (1 at 1.85, 4 at 1.93 and 1 at 2.04 Å) [TiO₆ octahedron, uneven bonds, angles 85 to 95°]", "Ta": "6 O (1 at 1.77, 4 at 1.98 and 1 at 2.35 Å) [TaO₆ octahedron, uneven bonds, angles 76 to 104°]", "O1": "1 Ti at 1.68 Å and 4 Rb at 3.05 Å", "O2": "2 Ti at 1.85 and 2.60 Å and 4 La at 2.77 Å", "O3": "1 Ti at 2.04 Å, 1 Ta at 2.35 Å (Ti–O–Ta 180°) and 4 La at 2.72 Å", "O4": "1 Ta at 1.77 Å and 4 Rb at 3.21 Å", "O5": "2 Ti at 2.01 Å (147° apart) and 2 La at 2.44 Å", "O6": "2 Ti at 1.93 Å (170° apart) and 4 La (2 at 2.68 and 2 at 3.18 Å)", "O7": "2 Ta at 1.98 Å (152° apart) and 2 La at 2.69 Å"}, "shortest_distances_of_other_pairs_Å": {"La–Ti": 3.4, "La–Ta": 3.6, "Rb–Rb": 3.85, "La–La": 3.85, "Ti–Ti": 3.85, "Ta–Ta": 3.85}, "lowest_mixture_of_other_formulas": [{"formula": "Rb2La2Ti3O10", "space_group": "I4/mmm", "share_of_atoms": 0.354, "formation_energy_eV_per_atom": -3.297, "structure_is_from": "our own calculations"}, {"formula": "La2Ti2O7", "space_group": "P2_1", "share_of_atoms": 0.344, "formation_energy_eV_per_atom": -3.639, "structure_is_from": "the Materials Project"}, {"formula": "Rb2LaTa5O15", "space_group": "P4/mbm", "share_of_atoms": 0.24, "formation_energy_eV_per_atom": -3.17, "structure_is_by_analogy": true}, {"formula": "LaTaO4", "space_group": "P2_1/c", "share_of_atoms": 0.062, "formation_energy_eV_per_atom": -3.521, "structure_is_from": "the Materials Project"}], "energy_above_that_mixture_meV_per_atom": 24}, "structure": {"cell": {"a": 3.849, "c": 15.349}, "sites": [["Rb", "1a", 0, 0, 0], ["La", "1a", 0, 0, 0.3339], ["La", "1a", 0, 0, 0.6207], ["Ti", "1b", 0.5, 0.5, 0.1988], ["Ti", "1b", 0.5, 0.5, 0.4884], ["Ta", "1b", 0.5, 0.5, 0.7742], ["O", "1b", 0.5, 0.5, 0.0896], ["O", "1b", 0.5, 0.5, 0.3679], ["O", "1b", 0.5, 0.5, 0.6212], ["O", "1b", 0.5, 0.5, 0.8896], ["O", "2c", 0.5, 0, 0.2361], ["O", "2c", 0.5, 0, 0.499], ["O", "2c", 0.5, 0, 0.743]], "relaxed_in": "r²SCAN", "before_relaxation": {"source": "a calculated one from the Materials Project", "space_group": "Cm", "cell": {"a": 5.481, "b": 5.487, "c": 15.492, "beta": 90.55}, "sites": [["Rb", "2a", 0, 0, 0], ["La", "2a", 0.0006, 0, 0.6231], ["La", "2a", 0.0067, 0, 0.335], ["Ti", "2a", 0.4847, 0, 0.4904], ["Ti", "2a", 0.5003, 0, 0.2017], ["Ta", "2a", 0.4997, 0, 0.7768], ["O", "2a", 0.4881, 0, 0.624], ["O", "2a", 0.4898, 0, 0.37], ["O", "2a", 0.499, 0, 0.0922], ["O", "2a", 0.5019, 0, 0.8927], ["O", "4b", 0.2109, 0.2374, 0.501], ["O", "4b", 0.2473, 0.2496, 0.7464], ["O", "4b", 0.2498, 0.2505, 0.2393]]}}, "notes_on_the_results": {"notes": ["DFT reaches this structure both by itself and after a learned potential has taken the relaxation's first steps. No distortion of lower symmetry was looked for, except any that an order of spins or orbitals brings, so the crystal may be unstable against one.", "The crystal's relaxation began in space group Cm with 16 atoms in the primitive cell, and ended within 0.03 Å of the higher symmetry of space group P4mm.", "Through its 12 O, La1 shares faces with 5 La and 8 Ti, and corners with 8 La. Through its 12 O, La2 shares faces with 5 La, 4 Ti and 4 Ta, and corners with 8 La. Through its 6 O, Ti1 shares faces with 4 La, and corners with 5 Ti (Ti–O–Ti 147 to 180°). Through its 6 O, Ti2 shares faces with 8 La, and corners with 5 Ti (Ti–O–Ti 170 to 180°) and 1 Ta. Through its 6 O, Ta shares faces with 4 La, and corners with 1 Ti and 4 Ta (Ta–O–Ta 152°). That count leaves out Rb.", "The formation energy is relative to bcc Rb, double hcp La, ω-Ti (lower in r²SCAN than its usual form), bcc Ta and O₂ molecules.", "No moments survive from a start with parallel spins.", "The band gap is indirect, from X to Γ. The least direct gap lies at Γ."]}, "run_times": {"relaxation_and_ground_state": ["The learned potential PET-MAD, first guess at the structure, which DFT may not use (16 atoms): 19 s on 4 vCPUs (AMD EPYC).", "r²SCAN single point, 2 runs (16 atoms, 36 k-points, spin-polarised): 23 to 28 s each on 4 vCPUs (Intel Xeon).", "r²SCAN relaxation, 3 runs (16 atoms): from 35 s (24 k-points, 10 steps) to 89 s (36 k-points, 14 steps) on 4 vCPUs (Intel Xeon), summing to 3.3 min.", "r²SCAN single point with band energies (16 atoms, 36 k-points, bands at 78 k-points): 33 s on 4 vCPUs (Intel Xeon).", "r²SCAN single point with band energies (16 atoms, 36 k-points, bands at 37 k-points): 6 s on 16 vCPUs (AMD EPYC).", "r²SCAN single point (16 atoms, 32 k-points): 12 s on 4 vCPUs (Intel Xeon 6975P-C).", "r²SCAN+SOC single point with band energies (16 atoms, 32 k-points, bands at 9 k-points): 30 s on 4 vCPUs (Intel Xeon 6975P-C).", "Together these used 25 vCPU-minutes."]}}